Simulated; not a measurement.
{"formula": "TbFe2Al10", "space_group": "Cmcm", "property": "relaxed structure and formation energy", "method": {"name": "r²SCAN", "program": "our DFT code", "known_error": "On magnetic metals in our tests, it missed measured formation enthalpies by 0.08 eV per atom and volumes by 2% on average. Its competing phases and elements may have used one too. Put on one zero, their energies agreed within 0.13 meV per atom in nine of ten, but about one magnetic run in fifty ended in another state."}, "notes": ["A learned potential took the relaxation's first steps, and DFT finished it. No distortion of lower symmetry was looked for, except any that an order of spins or orbitals brings, so the crystal may be unstable against one.", "The hull is built from a list of measured and predicted phases of these elements, in the same method. Most of those were relaxed by a learned potential and then loosely by DFT, which in a few left the potential's cell as it was.", "The states at the Fermi level are averaged over about 0.1 eV.", "A label such as Al1 counts that element's sites, in the structure's order.", "Our list of phases has no other structure of this formula, so none was compared.", "Tb is calculated as trivalent, with its 4f electrons held in the core, so their moment and levels are left out. Its PAW file is pslibrary's, regenerated with an added f projector that was set by agreement with VASP.", "Holding 4f in the core leaves false steps in formation energy from one lanthanide to the next. The energy above the hull mostly cancels these steps. r²SCAN puts the magnetic metals Cr, Fe and Co too low in energy beside many of their compounds, so one that has been made can seem unstable, most of all where that element is among its competing phases. In our tests, the formation energies of CoSb, Co₂P, Zr₂Co, HfCo₂, FeGe, FeSi and Cr₃Si lay about 0.1 to 0.2 eV per atom above measured ones, but those of Pt's alloys with Cr or Fe (CrPt₃, FePt, FePt₃ and Fe₃Pt) lay about as far below. A frozen 4f shell overstates the lanthanides' contraction. In our r²SCAN tests against measured cells, insulators' volumes were typically 2% too large with Pr or Nd and 1 to 2% too small with Dy to Tm, against 0.5% too large with Y, La or Lu."], "caution": "Some of these results are doubtful; see the notes after them.", "values": {"formation_energy_eV_per_atom": -0.308, "energy_above_hull_meV_per_atom": 0, "band_gap_eV": 0.0, "states_at_fermi_level_per_eV_per_atom": 0.28, "unenhanced_sommerfeld_coefficient_mJ_per_K2_per_mol_of_atoms": 0.67, "density_g_per_cm3": 4.49, "volume_Å3_per_atom": 15.36, "magnetic_order_without_4f_moments": "antiferromagnetic", "kind_of_order_is_decided_in_this_method": true, "net_moment_without_4f_moments_μB_per_formula_unit": 0.0, "dimensions_of_bonding": 3, "is_polar": false, "nearest_neighbours_Å": {"Fe–Al": 2.5, "Al–Al": 2.55, "Tb–Al": 3.09}, "neighbours": {"Tb": "16 Al at 3.09 to 3.60 Å and 4 Fe at 3.39 Å", "Fe": "10 Al at 2.50 to 2.69 Å and 2 Tb at 3.39 Å [icosahedron]", "Al1": "2 Fe at 2.53 Å, 8 Al at 2.67 to 2.80 Å and 2 Tb at 3.26 Å [distorted icosahedron]", "Al2": "8 Al at 2.55 to 2.86 Å, 2 Fe at 2.55 Å and 2 Tb at 3.12 and 3.18 Å [distorted icosahedron]", "Al3": "8 Al at 2.55 to 3.00 Å, 2 Fe at 2.60 Å and 1 Tb at 3.09 Å", "Al4": "9 Al at 2.57 to 3.00 Å, 2 Fe at 2.69 Å and 1 Tb at 3.10 Å", "Al5": "2 Fe at 2.50 Å, 8 Al at 2.57 to 2.79 Å and 2 Tb at 3.12 and 3.60 Å"}, "lowest_mixture_of_other_formulas": [{"formula": "Fe4Al13", "space_group": "C2/m", "share_of_atoms": 0.654, "formation_energy_eV_per_atom": -0.221, "structure_is_from": "the Materials Project"}, {"formula": "TbAl3", "space_group": "P6_3/mmc", "share_of_atoms": 0.308, "formation_energy_eV_per_atom": -0.485, "structure_is_from": "the Materials Project"}, {"formula": "Al", "share_of_atoms": 0.038}], "energy_above_that_mixture_meV_per_atom": -15}, "structure": {"cell": {"a": 8.882, "b": 10.088, "c": 8.915}, "sites": [["Tb", "4c", 0, 0.1247, 0.25], ["Fe", "8d", 0.25, 0.25, 0], ["Al", "8e", 0.2275, 0, 0], ["Al", "8f", 0, 0.1598, 0.5973], ["Al", "8f", 0, 0.3756, 0.0509], ["Al", "8g", 0.1505, 0.6287, 0.25], ["Al", "8g", 0.2282, 0.3603, 0.25]], "relaxed_in": "r²SCAN", "before_relaxation": {"source": "a calculated one from the Materials Project", "space_group": "Cmcm", "cell": {"a": 8.856, "b": 10.072, "c": 8.886}, "sites": [["Tb", "4c", 0, 0.1249, 0.25], ["Fe", "8d", 0.25, 0.25, 0], ["Al", "8e", 0.2277, 0, 0], ["Al", "8f", 0, 0.1604, 0.5971], ["Al", "8f", 0, 0.3755, 0.0512], ["Al", "8g", 0.1507, 0.6295, 0.25], ["Al", "8g", 0.2279, 0.3601, 0.25]]}}, "measured": ["The measured Néel temperature of its Tb atoms is 16.5 K, by neutron diffraction (quoted by Robert et al., arXiv:1408.6780, 2014). The calculation holds the 4f electrons of Tb in the core, and so leaves out their moments."], "notes_on_the_results": {"notes": ["The formation energy is relative to hcp Tb (taken without spin, though weak 5d moments would lower it by about 20 meV per atom), ferromagnetic bcc Fe and fcc Al.", "The relaxed crystal is itself among the listed phases, one from the Materials Project, and the Materials Project or the COD lists a sample in its space group.", "Only some starts reach its moments, and DFT often gives such a metal moments that the real one lacks, so this one's may not be real."]}, "run_times": {"relaxation_and_ground_state": ["The learned potential PET-OMat, first guess at the structure, which DFT may not use (26 atoms): 8 s on 4 vCPUs (Intel Xeon).", "Our DFT code, r²SCAN single point, 2 runs (26 atoms, 32 k-points, spin-polarised): 39 to 43 s each on 4 vCPUs (AMD EPYC).", "Our DFT code, r²SCAN single point, 24 runs: from 9 s (26 atoms, 128 k-points, light settings) to 2.0 min (52 atoms, 64 k-points, spin-polarised, light settings) on 16 vCPUs, summing to 19 min.", "Our DFT code, r²SCAN relaxation, 6 runs: from 19 s (26 atoms, 108 k-points, 5 steps) to 84 s (52 atoms, 54 k-points, spin-polarised, 5 steps) on 16 vCPUs (AMD EPYC), summing to 4.8 min.", "Our DFT code, r²SCAN single point (26 atoms, 128 k-points, spin-polarised, light settings): 3.5 min on 16 vCPUs (AMD EPYC).", "Our DFT code, r²SCAN single point with band energies (52 atoms, 120 k-points, bands at 63 k-points, spin-polarised): 2.0 min on 16 vCPUs (AMD EPYC).", "Together these used 7.9 vCPU-hours."]}}